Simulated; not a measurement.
{"defect": "a vacancy of N", "passivant": "H", "place": "4.1 Å into the GaN from interface 1, the Ga face, (0001), of GaN under Al₂O₃", "stack": "Al₂O₃ on GaN(0001)", "series": ["the passivants of one N vacancy (at N93, a vacancy of N) in a stack of Al₂O₃ on GaN(0001), by the passivant", "H at the N vacancy of GaN in a stack of Al₂O₃ on GaN(0001), by its depth at interface 1, the Ga face, (0001), of GaN under Al₂O₃"], "model": "The clean cell has 285 atoms and is 11.5 × 11.5 Å in the plane. It repeats 13 Å of GaN and 11 Å of amorphous Al₂O₃, with no vacuum. The cell is a periodic stack of 13 Å of GaN(0001), at its own r²SCAN lattice in the plane, and 11 Å of amorphous Al₂O₃, of about 3.2 g/cm³. The channel's two faces have 14 Ga–O, 12 N–Al, 3 N–H and 1 Ga–H bonds. The film has just enough oxygen to close every shell. The learned potentials NEP89 and PET-MAD melted the film and cooled it over about 110 ps, with restraints that kept the faces' chosen bonds, the layers and a small dipole, and hindered its crystallising. It was chosen from several such quenches for a clean gap and a weak field in the channel, in r²SCAN. r²SCAN made and undid 24 defects in it, to let it settle, and relaxed its atoms and its period. A real interface has many local structures, and this is only one model. The disorder of so small a cell leaves a built-in field of about 0.9 V/nm in the film, in HSE06, which shifts its levels with depth. The Al₂O₃ has partly ordered, following the crystal, with its O in five planes, so it is no true glass, though its band edges are taken as the glass's.", "method": "Plane-wave PAW DFT in our DFT code, with waves that fade out about a cutoff of 510 eV and end at 561, the one k-point (¼, ¼, ¼) and 0.01 eV of Gaussian smearing. The meta-GGA r²SCAN and the screened hybrid HSE06 each relaxed all the atoms, at a fixed lattice. The learned potential PET-MAD, which knows no charge, relaxed 86 starts of the bare defect and 40 with the passivant, and proposed their forms. Rough neutral single points, and then the relaxed states' orbitals, suggested which charges could be stable with the Fermi level between about -0.2 and 3.5 eV on HSE06's scale below. No charge past ±4 was tried, nor past ±2 in a cell that differs from the clean one only by an O atom or an added H. r²SCAN relaxed the likeliest forms, and any that were built by rule, with the charge +3, +2, +1, 0, −1, −2, −3 or −4 when bare and +4, +2, +1 or 0 with the passivant. In each charge that the bare defect or the passivated one held, it also relaxed any new form among the lowest two that another learned potential found from those forms and 32 or more distortions. For the bare and the passivated defect that search had two rounds, whose starts and forms are counted together, repeats included. The second had more and other distortions, and handed up to twice as many forms to r²SCAN. Since the first binding energies suggested that the two cells had settled differently, each was then also started from the other's stable states, with the passivant taken out or put in as ions. At the last, a form in which the passivant had left the vacancy also counted if its charge lay at either of them. Where the passivant lay over 1.2 Å above or below the vacancy, and the fitted dipole put the charge towards that, the model of the images was centred where that dipole was least, of five points from one to the other. HSE06 relaxed the lowest of them, and further starts. Each charge's lowest state was then solved again with a free spin and a search for lower electronic states. A charge counts only if it stays at the defect, and its periodic images are removed by this study's own solution of Komsa and Pasquarello's model for layered dielectrics. The single points are only of the charges that HSE06 holds. So small a cell can't show a shallow level. A layer's band edges are calculated apart, in the same functional on a k-mesh, and lined up by the potential at its inner atoms. They are the bulk material's, and lack a thin layer's confinement, though a monolayer's are those of the lone sheet. A crystal's have r²SCAN's shift from spin–orbit coupling, which nothing else has, and a glass's lie in the tails of its bands. No energy has vibrations or temperature.", "known_errors": "Against 10 measured activation energies of H₂'s reaction with dangling bonds and of the H's loss, with zero-point terms, HSE06 was 0.35 eV off on average (16% of their size). That missed our marks, but beat predicting no change between like cases. The others' mean misses were: HISS 0.36 eV (17%), r²SCAN 0.39 eV (18%). At the Si and Ge of a channel, its barriers counted from H₂ in the gas were on average 0.33 eV too low (21%), and its energies to free an H atom 0.48 eV too high (18%). Some of the measured barriers count from H₂ dissolved in the oxide, which could move that first error by 0.1 eV (6%) either way. Those are all in Si, SiGe, SiC or SiO₂, and no other material's, passivant's or step's energy was checked. r²SCAN's anharmonic X–H stretches were on average 2.6% from 12 measured ones, some of them on free surfaces. That failed our check, as it did no better between like cases than predicting no change. Against 10 measured levels of dangling bonds at Si and SiC under SiO₂, HSE06 was 0.58 eV off on average (28% of the gap). That failed our check, as it did no better between like cases than predicting no change. On Si its +1/0 levels were on average 0.31 eV too low (28%), and its 0/−1 levels 0.13 eV too high (12%). On SiC those of a C adatom over a second-layer C, which may not be the measured centre, were 2.01 eV too high (62%). On the hollow site, which was tried afterwards, its +1/0 level was 0.43 eV too low (13%), and its 0/−1 level 0.92 eV too high (28%). Against 46 measured levels of main-group defects in bulk crystals, placed in the middle of such stacks' channels, HSE06 gave a value for 43, and was 0.13 eV off on average (7% of the gap). That missed our marks, but beat predicting no change between like cases. Against 24 measured levels of transition metals placed likewise, HSE06 was 0.18 eV off on average (13% of the gap). That passed our check. Against 9 measured levels in insulators, which are less surely assigned, HSE06 gave a value for 7, and was 0.54 eV off on average (8% of the insulator's calculated gap), mostly too low. That missed our marks, but beat predicting no change between like cases. Against 36 measured valence offsets at insulators, HSE06 was 0.73 eV off on average (36% of their size), mostly too low. That missed our marks, but beat predicting no change between like cases. HSE06's isotropic hyperfine couplings were a median of 22% from 9 measured ones. That missed our marks, but beat predicting no change between like cases. This stack's HSE06 barrier for holes from GaN into amorphous Al₂O₃, at its (0001) face, is 0.65 eV (60%) under the median of 5 laboratories' measurements, which span 1.4 eV. This stack's HSE06 barrier for holes from GaN into amorphous Al₂O₃, at its (000-1) face, is 0.56 eV (28%) under one laboratory's measurement. This stack's HSE06 barrier for electrons from GaN into amorphous Al₂O₃, at its (0001) face, is 0.40 eV (18%) under one laboratory's measurement. A 4×4 k-mesh moved r²SCAN's formation energies of seven defects by up to 0.03 eV (about 1%) in a stack on Si that is 12 Å wide, and a Si vacancy's by 0.18 eV (about 5%) in one of 11 Å. The search for forms had one round unless the method says two, and it can miss a lower one, above all in a glass. After one round, a harder search put some charge over 0.1 eV lower in r²SCAN in 18 of 70 random defects, by 0.55 eV on average (19% of those formation energies) and up to 1.3. After two, a third round did so in 8 of 50 others, by 0.47 eV on average (23% of those formation energies) and up to 1.0. A state with fewer than two unpaired electrons had our DFT code's light search for lower electronic states, and its standard one lowered none of 180 such states. In 139 defects, VASP's r²SCAN levels on the same structures differed by 0.02 eV on average (0.8% of the first layer's HSE06 gap). In 73 cases drawn at random, a wider search from another seed found a passivated form over 0.1 eV lower in r²SCAN for 21, by up to 3.44 eV (74% of its binding energy). In 69 cases, VASP's r²SCAN binding energy on the same structures differed by 0.03 eV on average (0.5%).", "notes": ["In HSE06's charge +4 the passivant has left the vacancy's neighbours, and bonds only to N123. That charge's energies and levels are those of the open vacancy with the passivant beside it.", "In HSE06's charge +3 the passivant has left the vacancy's neighbours, and bonds only to N123. That charge's energies and levels are those of the open vacancy with the passivant beside it.", "In HSE06's charge +2 the passivant is beyond a covalent bond's length from every atom of the stack.", "The lone interstitial: In HSE06's charge +1 it brings the new bonds N14–Ga59 and N74–H286. In HSE06's charge −1 it brings the new bonds Ga46–H286, Ga48–H286 and Ga58–H286.", "With the passivant: In charge +4 it lies 0.9 Å into the GaN from interface 1, the Ga face, (0001), of GaN under Al₂O₃.", "With the passivant: In charge +3 it lies 1.5 Å into the GaN from interface 1, the Ga face, (0001), of GaN under Al₂O₃.", "With the passivant: At a level outside the gap of GaN, one of the two charges would in time give its carrier to those bands. It stays at the defect here, since this thin cell's gap is wider or its own atoms hold it."], "conventions": "Edges, levels and orbitals count from each functional's own valence edge of GaN, where that layer comes nearest to the bare defect, though a lone interstitial inside that layer counts from the edge at its own place. A built-in field makes that edge vary with depth, which moves any energy that changes the charge. A binding energy is what it takes to remove the passivant, and a reaction energy is negative where passivation gives energy off. An energy at an edge or at mid-gap has the Fermi level there in GaN, and each defect in its lowest held charge. Atoms keep their numbers in the clean stack, added ones follow those, and z runs across the layers. Each near atom is at its periodic image nearest the defect, so a bond may cross the cell's edge. An IAO charge is an atom's charge in our DFT code's intrinsic atomic orbitals.", "band_edges_eV": {"HSE06": {"GaN": {"valence": 0.0, "conduction": 3.21}, "amorphous Al₂O₃": {"valence": -0.39, "conduction": 5.05}}, "HISS": {"GaN": {"valence": 0.0, "conduction": 4.06}, "amorphous Al₂O₃": {"valence": -0.64, "conduction": 5.87}}, "TASK": {"GaN": {"valence": 0.0, "conduction": 3.11}, "amorphous Al₂O₃": {"valence": -0.23, "conduction": 5.89}}, "r²SCAN": {"GaN": {"valence": 0.0, "conduction": 2.36}, "amorphous Al₂O₃": {"valence": -0.13, "conduction": 4.25}}, "G₀W₀ from HSE06, in the bulk crystal, on HSE06's scale, with no like correction to the defect's levels": {"known_error": "G₀W₀'s edges aren't shown to be better than the hybrids'. It has no vertex terms or vibrations, its gap of Si is 1.41 eV, or 26% over the 1.12 measured at room temperature, and a start from r²SCAN made seven crystals' gaps 6 to 15% narrower.", "GaN": {"valence": -0.8, "conduction": 3.11}}}, "binding_energy_eV": {"against a free H atom": {"with both in charge +3": {"HSE06": 1.81, "HISS": 1.8}, "with both in charge +2": {"HSE06": 3.31, "HISS": 3.43, "r²SCAN": 3.36}, "with both in charge +1": {"HSE06": 1.36, "HISS": 1.41, "r²SCAN": 1.53}, "with both in charge 0": {"HSE06": 2.33, "HISS": 2.45, "r²SCAN": 2.4}, "at the valence edge": {"HSE06": 2.79, "HISS": 2.51, "r²SCAN": 3.28}, "at mid-gap": {"HSE06": 2.15, "HISS": 2.28, "r²SCAN": 2.1}, "at the conduction edge": {"HSE06": 2.14, "HISS": 1.94, "r²SCAN": 2.4}}, "against interstitial H, as found at one place 5.1 Å into the GaN": {"at the valence edge, where HSE06 gives that the charge +1": {"HSE06": -0.27, "r²SCAN": 0.76}, "at mid-gap, where HSE06 gives that the charge +1": {"HSE06": 0.7, "r²SCAN": 0.76}, "at the conduction edge, where HSE06 gives that the charge −1": {"HSE06": 1.6, "r²SCAN": 2.02}}}, "reaction_energy_at_mid-gap_eV": {"exchanging atoms with H₂ molecules": {"HSE06": 0.11, "HISS": -0.01, "r²SCAN": 0.23}}, "effect on the gap of GaN": {"bare, it has a deep level in the gap; with the passivant, it has a deep level in the gap": ["HSE06", "HISS", "TASK", "r²SCAN"]}, "lowest_held_charges_as_the_Fermi_level_rises_through_that_gap": {"bare": {"HSE06": ["+3", "+1", "0", "−1"], "HISS": ["+3", "+1", "0", "−1"], "TASK": ["+1", "0", "−1"], "r²SCAN": ["+1", "0"]}, "passivated": {"HSE06": ["+2", "0"], "HISS": ["+2", "0"], "TASK": ["+2", "0"], "r²SCAN": ["+2", "0"]}}, "charge_transition_levels_eV": {"bare": {"+3/+2, which are never the lowest together in HSE06": {"HSE06": 0.52, "HISS": 0.92, "TASK": 0.03, "r²SCAN": -0.06}, "+3/+1": {"HSE06": 0.49, "HISS": 0.9, "TASK": -0.06, "r²SCAN": -0.07}, "+2/+1, which are never the lowest together in HSE06": {"HSE06": 0.45, "HISS": 0.87, "TASK": -0.14, "r²SCAN": -0.08}, "+1/0": {"HSE06": 2.95, "HISS": 3.49, "TASK": 2.52, "r²SCAN": 2.29}, "0/−1": {"HSE06": 3.02, "HISS": 3.54, "TASK": 2.56, "r²SCAN": 2.44}}, "passivated": {"+4/+3, which are never the lowest together in HSE06": {"HSE06": 0.2, "HISS": 0.62, "TASK": -0.35}, "+4/+2": {"HSE06": -0.39, "HISS": -0.05, "TASK": -1.08}, "+3/+2, which are never the lowest together in HSE06": {"HSE06": -0.98, "HISS": -0.71, "TASK": -1.81}, "+2/+1, which are never the lowest together in HSE06": {"HSE06": 2.4, "HISS": 2.89, "TASK": 2.01, "r²SCAN": 1.75}, "+2/0": {"HSE06": 2.19, "HISS": 2.67, "TASK": 1.73, "r²SCAN": 1.58}, "+1/0, which are never the lowest together in HSE06": {"HSE06": 1.98, "HISS": 2.45, "TASK": 1.45, "r²SCAN": 1.41}}}, "agreement_of_the_functionals": {"spread_of_the_binding_energy_at_mid-gap": "0.18 eV, or 8% of HSE06's binding energy", "all_give_the_reaction_with_the_elements_one_sign": false}, "bare_at_mid-gap_in_HSE06": [{"charge": "+1", "net_spin_moment_mu_B": 0, "atoms": [{"atom": "Ga108", "bonds_angstrom": {"N92": 1.927, "N96": 1.927, "N123": 1.945}, "bond_angles_degrees": [108.7, 110.1, 111.8], "iao_charge": 0.68, "iao_charge_in_the_clean_stack": 0.85}, {"atom": "Ga109", "bonds_angstrom": {"N94": 1.923, "N97": 1.93, "N124": 1.961}, "bond_angles_degrees": [109.8, 110.7, 110.9], "iao_charge": 0.69, "iao_charge_in_the_clean_stack": 0.85}, {"atom": "Ga118", "bonds_angstrom": {"N104": 1.91, "N103": 1.921, "N133": 1.939}, "bond_angles_degrees": [111.2, 111.9, 113.0], "iao_charge": 0.72, "iao_charge_in_the_clean_stack": 0.85}, {"atom": "Ga78", "bonds_angstrom": {"N64": 1.913, "N73": 1.913, "N63": 1.916}, "bond_angles_degrees": [111.8, 112.2, 112.7], "iao_charge": 0.74, "iao_charge_in_the_clean_stack": 0.85}], "distances_across_the_defect_angstrom": {"Ga108–Ga109": 3.21, "Ga108–Ga78": 3.24, "Ga109–Ga78": 3.28, "Ga109–Ga118": 3.29, "Ga108–Ga118": 3.3, "Ga118–Ga78": 3.35}, "largest_move_of_a_host_atom_angstrom": {"within 5 Å": 0.1, "beyond": 0.05}, "localised_orbitals": [{"eV": -0.18, "spin": "both", "filling": 1.0, "share_on_the_near_atoms": 0.77, "largest_shares": {"Ga108": 0.12, "Ga109": 0.12, "Ga118": 0.1, "Ga78": 0.09}}, {"eV": 3.42, "spin": "both", "filling": 0.0, "share_on_the_near_atoms": 0.71, "largest_shares": {"Ga78": 0.19, "Ga118": 0.16, "N133": 0.06, "Ga108": 0.05}}, {"eV": 3.51, "spin": "both", "filling": 0.0, "share_on_the_near_atoms": 0.58, "largest_shares": {"Ga109": 0.16, "Ga78": 0.09, "Ga118": 0.07, "Ga108": 0.04}}, {"eV": 3.73, "spin": "both", "filling": 0.0, "share_on_the_near_atoms": 0.74, "largest_shares": {"Ga108": 0.25, "Ga109": 0.09, "Ga118": 0.08, "Ga78": 0.05}}], "included_correction_for_periodic_images_eV": 0.11}], "passivated_in_HSE06": [{"charge": "+4", "net_spin_moment_mu_B": 0, "atoms": [{"atom": "H286", "bonds_angstrom": {"N123": 1.014}, "iao_charge": 0.28}, {"atom": "N123", "bonds_angstrom": {"H286": 1.014, "Ga108": 1.899, "Ga138": 1.951, "Ga141": 2.007}, "bond_angles_degrees": [94.0, 96.3, 104.5, 118.0, 120.4, 121.3], "iao_charge": -0.8, "iao_charge_in_the_clean_stack": -0.86}, {"atom": "Ga137", "bonds_angstrom": {"O152": 1.792, "N122": 1.859, "N121": 1.881}, "bond_angles_degrees": [108.7, 117.5, 133.5], "iao_charge": 0.98, "iao_charge_in_the_clean_stack": 0.94}], "new_bonds_angstrom": {"N123–H286": 1.01, "Al178–O217": 2.26}, "broken_bonds_angstrom": {"N123–Ga137": 2.89}, "largest_move_of_a_host_atom_angstrom": {"within 5 Å": 0.7, "beyond": 0.56}, "localised_orbitals": [{"eV": 1.1, "spin": "both", "filling": 0.0, "share_on_the_near_atoms": 0.28, "largest_shares": {"Ga109": 0.15, "Ga108": 0.15, "Ga118": 0.14, "Ga78": 0.07}}], "included_correction_for_periodic_images_eV": 1.59}, {"charge": "+3", "net_spin_moment_mu_B": 1, "atoms": [{"atom": "H286", "bonds_angstrom": {"N123": 1.008}, "iao_charge": 0.25}, {"atom": "N123", "bonds_angstrom": {"H286": 1.008, "Ga138": 1.929, "Ga108": 1.943, "Ga141": 1.989}, "bond_angles_degrees": [95.4, 102.7, 111.5, 112.0, 113.9, 118.2], "iao_charge": -0.79, "iao_charge_in_the_clean_stack": -0.86}, {"atom": "Ga137", "bonds_angstrom": {"O152": 1.782, "N122": 1.87, "N121": 1.893}, "bond_angles_degrees": [109.7, 114.0, 136.0], "iao_charge": 0.98, "iao_charge_in_the_clean_stack": 0.94}], "new_bonds_angstrom": {"N123–H286": 1.01}, "broken_bonds_angstrom": {"N123–Ga137": 2.95}, "largest_move_of_a_host_atom_angstrom": {"within 5 Å": 0.73, "beyond": 0.37}, "hirshfeld_spins": {"Ga108": 0.21, "Ga109": 0.14, "Ga118": 0.11, "Ga78": 0.08}, "hyperfine_couplings_MHz": [{"atom": "Ga108", "isotope": "Ga-69", "isotropic": 280.6, "principal_values": [233.2, 233.8, 374.7]}, {"atom": "Ga109", "isotope": "Ga-69", "isotropic": 43.4, "principal_values": [16.3, 16.5, 97.5]}, {"atom": "Ga78", "isotope": "Ga-69", "isotropic": -36.8, "principal_values": [-49.3, -49.3, -11.9]}, {"atom": "Ga118", "isotope": "Ga-69", "isotropic": 4.5, "principal_values": [-13.8, -13.6, 40.9]}], "localised_orbitals": [{"eV": -0.55, "spin": "up", "filling": 1.0, "share_on_the_near_atoms": 0.3, "largest_shares": {"Ga108": 0.19, "Ga109": 0.12, "Ga118": 0.09, "Ga78": 0.07}}, {"eV": 0.84, "spin": "down", "filling": 0.0, "share_on_the_near_atoms": 0.31, "largest_shares": {"Ga108": 0.19, "Ga109": 0.14, "Ga118": 0.11, "Ga78": 0.09}}], "included_correction_for_periodic_images_eV": 0.88}, {"charge": "+2", "net_spin_moment_mu_B": 0, "atoms": [{"atom": "H286", "bonds_angstrom": {}, "iao_charge": -0.17}], "largest_move_of_a_host_atom_angstrom": {"within 5 Å": 0.41, "beyond": 0.09}, "included_correction_for_periodic_images_eV": 0.42, "near_atoms_angstrom": {"H286": [0.84, -0.54, -0.57], "Ga109": [1.2, 1.35, -0.06], "Ga118": [-1.37, -1.18, -0.01], "N133": [-1.13, -1.11, 1.87], "N124": [1.17, 1.18, 1.85], "Ga138": [0.7, -0.63, 2.32], "N104": [-2.39, 0.18, -0.8], "N94": [-0.18, 2.44, -0.77], "Ga119": [-1.94, 1.95, -0.1], "Ga108": [2.17, -1.97, -0.1], "Ga78": [0.71, -0.59, -3.13], "N134": [-1.93, 1.9, 1.84], "N123": [2.07, -1.87, 1.8], "N103": [-1.48, -2.9, -0.77], "N97": [2.9, 1.72, -0.82], "Ga139": [-0.2, 2.39, 2.58], "Ga89": [-2.4, 0.18, -2.76]}}, {"charge": "+1", "net_spin_moment_mu_B": 1, "atoms": [{"atom": "H286", "bonds_angstrom": {"Ga78": 1.745, "Ga108": 1.835}, "bond_angles_degrees": [136.9], "iao_charge": -0.14}], "new_bonds_angstrom": {"Ga78–H286": 1.74, "Ga108–H286": 1.83}, "largest_move_of_a_host_atom_angstrom": {"within 5 Å": 0.22, "beyond": 0.07}, "hirshfeld_spins": {"Ga118": 0.21, "Ga109": 0.19, "N133": 0.06, "H286": 0.06}, "hyperfine_couplings_MHz": [{"atom": "Ga118", "isotope": "Ga-69", "isotropic": 706.8, "principal_values": [652.3, 654.8, 813.3]}, {"atom": "Ga109", "isotope": "Ga-69", "isotropic": 605.0, "principal_values": [556.8, 559.7, 698.5]}, {"atom": "Ga78", "isotope": "Ga-69", "isotropic": 175.7, "principal_values": [159.4, 159.7, 208.2]}, {"atom": "H286", "isotope": "H-1", "isotropic": 102.6, "principal_values": [94.7, 96.7, 116.4]}], "localised_orbitals": [{"eV": 1.42, "spin": "up", "filling": 1.0, "share_on_the_near_atoms": 0.64, "largest_shares": {"Ga118": 0.18, "Ga109": 0.16, "H286": 0.15, "N133": 0.07}}, {"eV": 2.87, "spin": "down", "filling": 0.0, "share_on_the_near_atoms": 0.62, "largest_shares": {"Ga118": 0.16, "Ga109": 0.15, "H286": 0.14, "N124": 0.06}}], "included_correction_for_periodic_images_eV": 0.11}, {"charge": "0", "net_spin_moment_mu_B": 0, "atoms": [{"atom": "H286", "bonds_angstrom": {"Ga118": 1.685, "Ga109": 1.734}, "bond_angles_degrees": [167.6], "iao_charge": -0.18}], "new_bonds_angstrom": {"Ga78–Ga108": 2.68, "Ga109–H286": 1.73, "Ga118–H286": 1.69, "O155–Al213": 2.23}, "largest_move_of_a_host_atom_angstrom": {"within 5 Å": 0.29, "beyond": 0.22}, "localised_orbitals": [{"eV": 1.14, "spin": "both", "filling": 1.0, "share_on_the_near_atoms": 0.61, "largest_shares": {"Ga78": 0.2, "Ga108": 0.19, "H286": 0.11, "N63": 0.08}}], "included_correction_for_periodic_images_eV": 0.0}], "hydrogen's_vibrations_in_r²SCAN": {"charge": "+2", "harmonic_modes_of_its_H_with_all_other_atoms_held_per_cm": [669, 757, 783], "their_zero_point_energy_eV": {"H": 0.137, "D": 0.097}}, "higher_forms_with_the_passivant": {"charge +4": {"HSE06": [{"eV_higher": 0.1, "net_spin_moment_mu_B": 0, "new_bonds_angstrom": {"N103–H286": 1.03}, "broken_bonds_angstrom": {"N103–Ga115": 2.53}}, {"eV_higher": 0.18, "net_spin_moment_mu_B": 0, "new_bonds_angstrom": {"N104–H286": 1.03}, "broken_bonds_angstrom": {"N104–Ga116": 2.62}}, {"eV_higher": 0.31, "net_spin_moment_mu_B": 0, "new_bonds_angstrom": {"N94–H286": 1.02, "Ga110–H286": 1.94}, "broken_bonds_angstrom": {"N94–Ga110": 2.61}}]}, "charge +2": {"r²SCAN": [{"eV_higher": 1.06, "net_spin_moment_mu_B": 0, "new_bonds_angstrom": {"N123–H286": 1.04}, "broken_bonds_angstrom": {"Ga108–N123": 2.71}}, {"eV_higher": 1.21, "net_spin_moment_mu_B": 0, "new_bonds_angstrom": {"N92–H286": 1.01, "Ga108–Ga109": 2.62, "Ga108–H286": 1.91, "Al178–O217": 2.29}, "broken_bonds_angstrom": {"N92–Ga108": 2.82}}, {"eV_higher": 1.3, "net_spin_moment_mu_B": 0, "new_bonds_angstrom": {"N94–H286": 1.02, "Ga108–Ga109": 2.84, "Ga110–H286": 1.91}, "broken_bonds_angstrom": {"N94–Ga110": 2.7}}, {"eV_higher": 1.34, "net_spin_moment_mu_B": 0, "new_bonds_angstrom": {"N103–H286": 1.03}}]}, "charge +1": {"r²SCAN": [{"eV_higher": 0.04, "net_spin_moment_mu_B": 1, "new_bonds_angstrom": {"Ga109–H286": 1.8, "Ga118–H286": 1.76}}, {"eV_higher": 0.13, "net_spin_moment_mu_B": 1, "new_bonds_angstrom": {"Ga108–H286": 1.79, "Ga109–H286": 1.74}}, {"eV_higher": 0.74, "net_spin_moment_mu_B": 1, "new_bonds_angstrom": {"N97–H286": 1.01, "Ga109–Ga118": 2.52}, "broken_bonds_angstrom": {"N97–Ga109": 2.95}}, {"eV_higher": 0.83, "net_spin_moment_mu_B": 1, "new_bonds_angstrom": {"Ga78–Ga108": 2.68, "N123–H286": 1.03}, "broken_bonds_angstrom": {"Ga108–N123": 2.96}}, {"eV_higher": 0.9, "net_spin_moment_mu_B": 1, "new_bonds_angstrom": {"N103–H286": 1.01, "Ga109–Ga118": 2.51}, "broken_bonds_angstrom": {"N103–Ga118": 2.97}}, {"eV_higher": 1.11, "net_spin_moment_mu_B": 1, "new_bonds_angstrom": {"N73–H286": 1.01, "Ga78–Ga108": 2.64, "Ga78–Ga109": 2.78}, "broken_bonds_angstrom": {"N73–Ga78": 2.93}}]}, "charge 0": {"HSE06": [{"eV_higher": 0.05, "net_spin_moment_mu_B": 0, "new_bonds_angstrom": {"Ga78–H286": 1.66, "Ga108–H286": 1.75, "Ga109–Ga118": 2.79}}], "r²SCAN": [{"eV_higher": 0.06, "net_spin_moment_mu_B": 0, "new_bonds_angstrom": {"Ga78–H286": 1.65, "Ga108–H286": 1.74, "Ga109–Ga118": 2.78}}, {"eV_higher": 0.17, "net_spin_moment_mu_B": 0, "new_bonds_angstrom": {"Ga78–H286": 1.65, "Ga108–Ga118": 2.82, "Ga109–H286": 1.76}}, {"eV_higher": 0.93, "net_spin_moment_mu_B": 0, "new_bonds_angstrom": {"Ga78–Ga108": 2.36, "N123–H286": 1.02}, "broken_bonds_angstrom": {"Ga108–N123": 2.99}}, {"eV_higher": 1.12, "net_spin_moment_mu_B": 0, "new_bonds_angstrom": {"Ga78–Ga108": 2.71, "N103–H286": 1.01, "Ga109–Ga118": 2.42, "O155–Al213": 2.23}, "broken_bonds_angstrom": {"N103–Ga118": 3.05}}, {"eV_higher": 1.54, "net_spin_moment_mu_B": 0, "new_bonds_angstrom": {"N73–H286": 1.02, "Ga78–Ga108": 2.51, "Ga109–Ga118": 2.75, "O155–Al213": 2.24}, "broken_bonds_angstrom": {"N73–Ga78": 2.89}}]}}, "run_times": ["r²SCAN relaxation in our DFT code, 56 runs (284 to 286 atoms): 75 to 3,165 s each on 16 vCPUs (AMD EPYC, AMD EPYC 9755, AMD EPYC 9R45, Intel Xeon, Intel Xeon 6975P-C).", "search of the defect's forms with the learned potential PET-MAD, 6 runs (284 to 286 atoms): 229 to 578 s each on 16 vCPUs (AMD EPYC, Intel Xeon).", "r²SCAN single point with a search for lower states in our DFT code, 9 runs (284 to 286 atoms): 141 to 670 s each on 16 vCPUs (AMD EPYC, AMD EPYC 9755, Intel Xeon).", "r²SCAN rough single points on the proposed forms in our DFT code, 12 runs (284 to 286 atoms): 64 to 297 s each on 16 vCPUs (AMD EPYC, AMD EPYC 9755, Intel Xeon, Intel Xeon 6975P-C).", "relaxations with a learned potential, and not DFT, 22 runs (284 to 286 atoms): 4 to 17 s each on one shared H100.", "r²SCAN relaxation in our DFT code, 38 runs (284 to 285 atoms): 12 to 28 s each on one H100.", "HSE06 relaxation in our DFT code, 4 runs (285 to 286 atoms): 310 to 690 s each on 16 vCPUs (AMD EPYC, Intel Xeon).", "HSE06 single point with a search for lower states in our DFT code, 4 runs (285 to 286 atoms): 611 to 1,440 s each on 32 vCPUs (AMD EPYC, Intel Xeon).", "HSE06 relaxation in our DFT code, 16 runs (284 to 285 atoms): 16 to 44 s each on one H100.", "HSE06 single point with a search for lower states in our DFT code, 10 runs (284 to 285 atoms): 39 to 86 s each on one H100.", "r²SCAN single point with a search for lower states in our DFT code, 3 runs (285 atoms): 13 to 22 s each on one H100.", "HISS single point with a search for lower states in our DFT code, 6 runs (284 to 285 atoms): 607 to 1,497 s each on 32 vCPUs (AMD EPYC, Intel Xeon).", "TASK single point with a search for lower states in our DFT code, 6 runs (284 to 285 atoms): 132 to 926 s each on 16 vCPUs (AMD EPYC, Intel Xeon).", "HISS single point with a search for lower states in our DFT code, 5 runs (285 atoms): 55 to 101 s each on one H100.", "TASK single point with a search for lower states in our DFT code, 5 runs (285 atoms): 13 to 26 s each on one H100.", "r²SCAN displacements of hydrogen in our DFT code (285 atoms): 328 s on 16 vCPUs (AMD EPYC 9755).", "HSE06 relaxation in our DFT code (286 atoms): 382 s on 32 vCPUs (AMD EPYC)."]}